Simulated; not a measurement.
{"formula": "Ba3Br5Cl", "space_group": "C2/c", "property": "effective masses", "method": {"name": "r²SCAN+rVV10 without spin–orbit coupling or phonons, as the bare bands' conductivity masses, averaged over each edge's carriers at 300 K", "program": "The DFT code and BoltzTraP2 26.3.1", "known_error": "In our tests against HSE06 with spin–orbit coupling, r²SCAN's mean masses were 8% off for the electrons of 12 semiconductors and 13% off for the holes of nine, which were mostly too light."}, "notes": ["A carrier's mass is the harmonic mean over directions.", "The distance to the next band is the least at one k-point, among the states within 0.1 eV of the edge.", "Coordinates of k are in the reciprocal axes of the conventional cell.", "The remaining notes are on the crystal's structure and ground state.", "The gap of a halide in r²SCAN+rVV10 is typically 25 to 35% too narrow, by our tests."], "caution": "Some of these results are doubtful; see the notes after them.", "values": {"electron_mass_mₑ": 0.77, "electron_masses_by_direction_mₑ": {"along b": 0.75, "at 2° from c": 0.76, "at 2° from the normal to the bc plane": 0.8}, "electron_density_of_states_mass_mₑ": 1.4, "effective_density_of_conduction_states_at_300_K_per_cm3": 4.2e+19, "conduction_bottom_at": "Γ", "distance_to_the_next_conduction_band_eV": 0.0, "hole_mass_mₑ": 1.1, "hole_masses_by_direction_mₑ": {"along b": 0.5, "at 21° from c": 2.6, "at 2° from [101]": 3.1}, "hole_density_of_states_mass_mₑ": 2.2, "effective_density_of_valence_states_at_300_K_per_cm3": 8.2e+19, "valence_top_at": "zone-boundary point k = (1, 0, 0)", "distance_to_the_next_valence_band_eV": 0.0}, "structure": {"cell": {"a": 17.001, "b": 7.606, "c": 10.761, "beta": 108.47}, "sites": [["Ba", "4a", 0, 0, 0], ["Ba", "8f", 0.1628, 0.4912, 0.3312], ["Br", "4e", 0, 0.7483, 0.25], ["Br", "8f", 0.166, 0.2514, 0.5838], ["Br", "8f", 0.1674, 0.2468, 0.0828], ["Cl", "4e", 0, 0.2446, 0.25]], "relaxed_in": "r²SCAN+rVV10", "starting_structure": "a calculated one from the Alexandria database"}, "ground_state": {"method": "r²SCAN+rVV10", "program": "dft", "energy_above_hull_meV_per_atom": 41, "magnetic_order": "none"}, "notes_on_the_results": {"notes": ["With spin–orbit coupling the conduction bottom is at the zone-boundary point k = (1, 0, 0), so the electrons' masses may differ from these."]}, "run_times": {"this_property": ["r²SCAN+rVV10 single point with band energies, 6 runs (18 atoms, 15 k-points): from 12 s (bands at 31 k-points) to 1.9 min (bands at 320 k-points) on 16 vCPUs, summing to 4.9 min.", "BoltzTraP2, band interpolation and Boltzmann transport (18 atoms, 18 bands, 680 irreducible k-points): 27 s on 4 vCPUs (AMD EPYC).", "Together these used 80 vCPU-minutes."]}}